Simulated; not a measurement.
{"formula": "LiCe3Pu3S8", "space_group": "R-3m", "property": "relaxed structure and formation energy", "method": {"name": "r²SCAN", "program": "dft", "known_error": "On compounds of Pa to Cm in our tests, with or without rVV10, it missed over 50 measured formation enthalpies by 0.07 to 0.08 eV per atom and 147 volumes by 2.2% on average."}, "notes": ["A learned potential took the relaxation's first steps, and DFT finished it. No distortion of lower symmetry was looked for, except any that an order of spins or orbitals brings, so the crystal may be unstable against one.", "The hull is built from a list of measured and predicted phases of these elements, in the same method. Most of those were relaxed by a learned potential and then loosely by DFT, which in a few left the potential's cell as it was.", "In our tests the cohesive energies of Th to Cm missed by up to 1 eV per atom.", "The density takes Pu's mass number as 244.", "A label such as S1 counts that element's sites, in the structure's order.", "The formation energy is relative to bcc Li, fcc Ce, distorted δ-Pu (not its usual form, antiferromagnetic in r²SCAN, unlike the real metal) and orthorhombic S₈.", "Our list of phases has no other structure of this formula, so none was compared.", "r²SCAN leaves the 4f electron of trivalent Ce at the Fermi level, which can make an insulator a metal. A partly filled 4f shell has several states in r²SCAN, and a calculation can end in one that is up to 0.1 eV per atom above the lowest.", "A partly filled 5f shell has several states in r²SCAN, and a calculation can end in one that is up to 0.1 eV per atom above the lowest, with another gap and another ranking of the magnetic orders.", "The moments on plutonium are the spins alone, without the orbital moment, which opposes the spin and is usually as large or larger. The real moments on plutonium, and their order, may be quite different, or they may vanish. With five 5f electrons plutonium's real moment is about 1 μB at most, and with six it is zero, so a larger spin here doesn't mean a larger real moment.", "Plutonium has no stable isotope, so this crystal is radioactive.", "r²SCAN can choose the wrong magnetic order, or give one to a crystal that really has none.", "The moment on Ce is the spin alone, without the orbital moment, which opposes the spin and is usually larger."], "caution": "Some of these results are doubtful; see the notes after them.", "structure": {"cell": {"a": 8.015, "c": 19.826}, "sites": [["Li", "3a", 0, 0, 0], ["Ce", "9d", 0.5, 0, 0.5], ["Pu", "9e", 0.5, 0, 0], ["S", "6c", 0, 0, 0.2532], ["S", "18h", 0.1634, 0.8366, 0.0802]], "relaxed_in": "r²SCAN", "before_relaxation": {"source": "a calculated one from the Alexandria database", "left_out_as_compressed": true, "compared_with": "the relaxed cell, which is over 3% larger"}}, "values": {"formation_energy_eV_per_atom": -2.179, "energy_above_hull_meV_per_atom": 59, "cohesive_energy_eV_per_atom": 5.3, "band_gap_eV": 0.28, "gap_is_direct": false, "least_direct_gap_eV": 0.32, "density_g_per_cm3": 6.4, "volume_Å3_per_atom": 24.51, "magnetic_order": "antiferromagnetic", "kind_of_order_is_decided_in_this_method": true, "net_moment_μB_per_formula_unit": 0.0, "dimensions_of_bonding": 3, "is_polar": false, "nearest_neighbours_Å": {"Li–S": 2.77, "Pu–S": 2.81, "Ce–S": 2.86}, "neighbours": {"Li": "6 S at 2.77 Å [LiS₆ octahedron]", "Ce": "6 S (4 at 2.86 and 2 at 2.88 Å) [CeS₆ octahedron, angles 87 to 93°]", "Pu": "6 S (2 at 2.81 and 4 at 2.83 Å) [PuS₆ octahedron]", "S1": "3 Pu at 2.81 Å and 3 Ce at 2.88 Å", "S2": "1 Li at 2.77 Å, 2 Pu at 2.83 Å and 2 Ce at 2.86 Å"}, "lowest_mixture_of_other_formulas": [{"formula": "PuS", "space_group": "R-3m", "share_of_atoms": 0.4, "formation_energy_eV_per_atom": -2.183, "structure_is_from": "the Materials Project"}, {"formula": "Ce2S3", "space_group": "Pnma", "share_of_atoms": 0.333, "formation_energy_eV_per_atom": -2.422, "structure_is_from": "the Materials Project"}, {"formula": "LiCeS2", "space_group": "Pnma", "share_of_atoms": 0.267, "formation_energy_eV_per_atom": -2.09, "structure_is_by_analogy": true}], "energy_above_that_mixture_meV_per_atom": 59}, "notes_on_the_results": {"notes": ["Through its 6 S, Li shares edges with 6 Ce and 6 Pu. Through its 6 S, Ce shares edges with 2 Li, 4 Ce and 4 Pu, and corners with 6 Pu. Through its 6 S, Pu shares edges with 2 Li, 4 Ce and 4 Pu, and corners with 6 Ce.", "Relaxing the crystal in its magnetic order failed or led to another order, so its structure is not its own minimum.", "Its gap is called direct or indirect in the zone of the magnetic cell, which is twice as large as the crystal's primitive cell and folds its bands. r²SCAN puts the filled 5f levels of plutonium too high and the empty ones too low, so the real gap may be much wider than r²SCAN's.", "Its bands and formation energy have no values with spin–orbit coupling, since the further runs for that didn't find the crystal's gap again, even without the coupling. Those runs have no gap, with the coupling or without it."]}, "run_times": {"relaxation_and_ground_state": ["The learned potential PET-OMat, first guess at the structure, which DFT may not use (15 atoms): 8 s on 4 vCPUs (Intel Xeon).", "r²SCAN single point (15 atoms, 3×3×3 k-mesh, spin-polarised): 1.9 min on 4 vCPUs (AMD EPYC).", "r²SCAN single point, 24 runs (spin-polarised): from 49 s (15 atoms, 128 k-points, light settings) to 3.4 h (30 atoms, 64 k-points, light settings) on 16 vCPUs, summing to 9.4 h.", "r²SCAN single point (30 atoms, 196 k-points, spin-polarised): 33 min on 32 vCPUs (Intel Xeon).", "r²SCAN relaxation, 3 runs (spin-polarised): from 2.7 min (15 atoms, 5×5×5 k-mesh, 6 steps) to 22 min (15 atoms, 5×5×5 k-mesh, 5 steps) on 16 vCPUs, summing to 37 min.", "r²SCAN relaxation, 4 runs (spin-polarised): from 14 min (15 atoms, 6×6×6 k-mesh, 6 steps) to 80 min (30 atoms, 196 k-points, 7 steps) on 32 vCPUs, summing to 2.4 h.", "r²SCAN single point, with its SCF unconverged, 2 runs (spin-polarised, light settings): 4.4 min (30 atoms, 64 k-points) and 7.9 min (15 atoms, 5×5×5 k-mesh) on 16 vCPUs (Intel Xeon).", "r²SCAN relaxation, with its SCF unconverged, 4 runs (spin-polarised): from 2.6 min (15 atoms, 6×6×6 k-mesh) to 9.1 min (30 atoms, 32 k-points) on 16 vCPUs, summing to 19 min.", "r²SCAN single point with band energies, 4 runs (30 atoms, spin-polarised): from 6.3 min (25 k-points, bands at 9 k-points) to 15 min (64 k-points, bands at 41 k-points) on 16 vCPUs (Intel Xeon), summing to 41 min.", "r²SCAN+SOC single point with band energies (30 atoms, 25 k-points, bands at 9 k-points): 22 min on 16 vCPUs (Intel Xeon).", "Together these used 279 vCPU-hours."]}}